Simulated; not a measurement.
{"formula": "PbTaS2", "space_group": "P6_3/mmc", "property": "band gap", "method": {"name": "HSE06, without phonons or spin–orbit coupling, but for the values that name the coupling", "program": "dft", "known_error": "In our tests HSE06 closed several narrow gaps, of up to 0.3 eV, and an optical one of 0.75 eV. A zero can also be false where the real crystal has a lower symmetry."}, "notes": ["The calculation keeps the crystal's symmetry, so it could miss a gap that needs orbitals or charges to order, or atoms to pair."], "structure": {"cell": {"a": 3.362, "c": 17.92}, "sites": [["Pb", "2a", 0, 0, 0], ["Ta", "2c", "1/3", "2/3", 0.25], ["S", "4e", 0, 0, 0.1642]], "relaxed_in": "r²SCAN", "starting_structure": "a calculated one from the Materials Project"}, "values": {"band_gap_eV": 0.0, "band_gap_with_spin_orbit_eV": 0.0}, "measured": ["Measured: band gap 0 eV (a metal, no gap)."], "ground_state": {"method": "r²SCAN", "program": "dft", "energy_above_hull_meV_per_atom": 0, "band_gap_eV": 0.0, "band_gap_with_spin_orbit_eV": 0.0, "magnetic_order": "none"}, "notes_on_the_results": {"notes": ["When HSE06 is made self-consistent with spin–orbit coupling, there is still no gap."]}, "run_times": {"this_property": ["HSE06 single point with band energies (8 atoms, 128 k-points, bands at 6 k-points): 82 s on 16 vCPUs (AMD EPYC).", "HSE06 single point (8 atoms, 128 k-points): 29 s on 16 vCPUs (AMD EPYC).", "r²SCAN+SOC single point with band energies (8 atoms, 200 k-points, with a search for the band edges over many further k-points): 8 s on 16 vCPUs (AMD EPYC).", "HSE06+SOC single point with band energies (8 atoms, 128 k-points, bands at 2 k-points): 4.1 min on 16 vCPUs (AMD EPYC).", "Together these used 97 vCPU-minutes."]}}